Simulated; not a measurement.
{"formula": "Co3In2S2", "space_group": "R-3m", "property": "electric field gradients and quadrupole couplings", "method": {"name": "r²SCAN", "program": "dft", "known_error": "In our tests on 74 crystals, none a known magnet or with a U, 83 quadrupole couplings lay typically 10% from the measured ones, but small ones can be far off, and in four salts with nearly degenerate d orbitals Fe's Mössbauer splittings were mostly 1.6 to 3 times too large."}, "notes": ["The gradients are for atoms at rest. Vzz is the tensor's principal value of largest size. A coupling is the size of eQVzz/h, for the isotope's tabulated quadrupole moment Q (Stone, IAEA, INDC(NDS)-0833, 2021). A site's number counts its element's sites in the structure's order.", "Spin–orbit coupling is left out, which can move the gradients at and beside In. In our tests it moved some heavy elements' by next to nothing, and Bi's in Bi₂Se₃ by over half.", "The remaining notes are on the crystal's structure and ground state.", "r²SCAN can give a metal moments that are too large, or that the real one lacks, and can choose the wrong order.", "r²SCAN puts the magnetic metals Cr, Fe and Co too low in energy beside many of their compounds, so this crystal's energy above the hull may be too high."], "caution": "Some of these results are doubtful; see the notes after them.", "structure": {"cell": {"a": 5.302, "c": 13.696}, "sites": [["Co", "9d", 0.5, 0, 0.5], ["In", "3a", 0, 0, 0], ["In", "3b", 0, 0, 0.5], ["S", "6c", 0, 0, 0.2779]], "relaxed_in": "r²SCAN", "starting_structure": "a measured one from the Crystallography Open Database"}, "values": {"sites": {"Co": {"Vzz_1e21_V_per_m2": -7.58, "asymmetry": 0.55, "isotope": "59Co", "quadrupole_coupling_size_MHz": 77.0, "highest_NQR_line_MHz": 16.0}, "In1": {"Vzz_1e21_V_per_m2": -27.9, "asymmetry": 0.03, "Vzz_axis": "along c", "isotope": "115In", "quadrupole_coupling_size_MHz": 522, "highest_NQR_line_MHz": 86.9}, "In2": {"Vzz_1e21_V_per_m2": 28.5, "asymmetry": 0.14, "Vzz_axis": "along c", "isotope": "115In", "quadrupole_coupling_size_MHz": 533, "highest_NQR_line_MHz": 88.7}, "S": {"Vzz_1e21_V_per_m2": -4.51, "asymmetry": 0.3, "isotope": "33S", "quadrupole_coupling_size_MHz": 7.57, "highest_NQR_line_MHz": 3.84}}}, "ground_state": {"method": "r²SCAN", "program": "dft", "energy_above_hull_meV_per_atom": 74, "magnetic_order": "antiferromagnetic"}, "notes_on_the_results": {"notes": ["By Löwdin's projections, In1's p orbital along the axis of Vzz holds 0.92 electrons, and the two across it 0.51 each on average; In2's p orbital along the axis of Vzz holds 0.45 electrons, and the two across it 0.79 each on average. These counts move charge from anions to cations, so they compare only between sites with like neighbours, and to about 0.03 electron. In our tests such counts followed large changes of a gradient, but not always those of about 10%.", "At Co and S, a coarser mesh of k-points may change the gradient by up to a quarter, or by 0.04 × 10²¹ V/m² where it is small.", "The gradients are those of the magnetic state, whose order, uneven filling of the orbitals or slight distortion can give a site a gradient or an asymmetry that the structure's symmetry forbids. Where it makes a site's atoms differ, the largest is given. Vzz runs from −7.58 to +2.46 at Co. An NQR line leaves out the hyperfine field of that order, which would split it.", "The remaining notes are on the crystal's structure and ground state.", "In its magnetic order, a distortion strains the crystal by up to 0.6% and shifts atoms by up to 0.03 Å, which is averaged out in the structure that is given.", "The ground state's bands, in r²SCAN, touch or overlap only slightly, and that functional can close a real gap."]}, "run_times": {"this_property": ["r²SCAN single point with electric field gradients, 2 runs (14 atoms, spin-polarised): 46 s (400 k-points) and 2.0 min (864 k-points) on 16 vCPUs (AMD EPYC).", "r²SCAN single point (14 atoms, 512 k-points, spin-polarised): 89 s on 16 vCPUs (AMD EPYC).", "Together these used 67 vCPU-minutes."]}}